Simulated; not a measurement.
{"formula": "TlPuSn2Cl8", "space_group": "P-1", "property": "effective masses", "method": {"name": "r²SCAN+rVV10 without spin–orbit coupling or phonons, as the bare bands' conductivity masses, averaged over each edge's carriers at 300 K", "program": "The DFT code and BoltzTraP2 26.3.1"}, "notes": ["A carrier's mass is the harmonic mean over directions.", "The distance to the next band is the least at one k-point, among the states within 0.1 eV of the edge.", "A density-of-states mass is that of one band with both spins which would hold as many carriers.", "The moments are held in their order, which a real crystal may have lost at 300 K. Another order, even of nearly the same energy, can halve or double a heavy mass.", "Values are capped at 50 mₑ. A heavier mass is only rough, and the interpolation's noise can make it far too light.", "In reality an actinide's 5f bands are much changed by spin–orbit coupling and by correlation, which are left out, so the figures for any edge that is made of them are only a rough guide.", "Coordinates of k are in the reciprocal axes of the conventional cell.", "The remaining notes are on the crystal's structure and ground state.", "A partly filled 5f shell has several states in r²SCAN, and a calculation can end in one that is up to 0.1 eV per atom above the lowest, with another gap and another ranking of the magnetic orders.", "r²SCAN puts the filled 5f levels of plutonium too high and the empty ones too low, so the real gap may be much wider than r²SCAN's, as it was by 1.5 to 2 eV in our tests of three dioxides.", "With spin–orbit coupling a gap in r²SCAN+rVV10 is usually too narrow, so it needn't be nearer the real one than the gap without.", "r²SCAN+rVV10 can choose the wrong magnetic order, or give one to a crystal that really has none."], "caution": "Some of these results are doubtful; see the notes after them.", "values": {"electron_mass_mₑ": 13, "electron_masses_by_direction_mₑ": {"along [1−10]": 4.9, "at 8° from [110]": 45, "normal to the ab plane": "over 50"}, "electron_density_of_states_mass_mₑ": 9.7, "effective_density_of_conduction_states_at_300_K_per_cm3": 7.5e+20, "conduction_bottom_at": "zone-boundary point k = (0.5, 0.5, 0.5)", "distance_to_the_next_conduction_band_of_its_spin_eV": 0.0, "distance_to_the_conduction_bottom_of_the_other_spin_eV": 1.36, "hole_mass_mₑ": "over 50", "hole_masses_by_direction_mₑ": {"at 26° from [110]": "over 50", "at 13° from [1−10]": "over 50", "at 17° from c": "over 50"}, "hole_density_of_states_mass_mₑ": 19, "effective_density_of_valence_states_at_300_K_per_cm3": 2.1e+21, "valence_top_at": "Γ", "distance_to_the_next_valence_band_of_its_spin_eV": 0.15, "distance_to_the_valence_top_of_the_other_spin_eV": 1.08}, "structure": {"cell": {"a": 5.967, "b": 6.646, "c": 9.27, "alpha": 84.18, "beta": 86.71, "gamma": 90.38}, "sites": [["Tl", "1a", 0, 0, 0], ["Pu", "1b", 0, 0, 0.5], ["Sn", "2i", 0.5337, 0.5111, 0.2415], ["Cl", "2i", 0.2274, 0.8308, 0.2812], ["Cl", "2i", 0.2611, 0.3443, 0.4626], ["Cl", "2i", 0.2688, 0.8698, 0.7188], ["Cl", "2i", 0.2516, 0.3887, 0.0763]], "relaxed_in": "r²SCAN+rVV10", "starting_structure": "a calculated one from the Alexandria database"}, "ground_state": {"method": "r²SCAN+rVV10", "program": "dft", "energy_above_hull_meV_per_atom": 71, "magnetic_order": "ferromagnetic", "kind_of_order_is_decided_in_this_method": false}, "notes_on_the_results": {"notes": ["Electrons, whose edge lies at the zone-boundary point k = (0.5, 0.5, 0.5): 4.91 mₑ along [1−10], 45.3 at 8° from [110] and 260 normal to the ab plane, with a harmonic mean of 13.1. Their density-of-states mass, that of one band with both spins which would hold as many carriers as all their valleys do, is 9.65 mₑ. At the edge's own wavevector, the next band of its spin lies 0.08 eV higher. Among the states within 0.1 eV of the edge, that vertical distance falls to zero. The other spin's edge lies about 1.36 eV higher.", "The valence band comes within 0.02 eV of its top at the zone-boundary point k = (0.5, 0.5, 0.5) too.", "Holes, whose edge lies at Γ: 2400 mₑ at 26° from [110], 2800 at 13° from [1−10] and 5200 at 17° from c, with a harmonic mean of 3100. Their band comes within 0.02 eV of that edge at the zone-boundary point k = (0.5, 0.5, 0.5), where the gap counts as direct. Their density-of-states mass, that of one band with both spins which would hold as many carriers as all their valleys do, is 19.3 mₑ. At the edge's own wavevector, the next band of its spin lies 0.17 eV lower. Among the states within 0.1 eV of the edge, that vertical distance falls to about 0.15 eV. The other spin's edge lies about 1.08 eV lower.", "HSE06 puts the valence top at zone-boundary point k = (0, 0.5, 0.5), so the holes' masses may differ from these.", "The gap of these bands, 1.07 eV, is well under HSE06's, 3.28, so their edges may be other states than the real ones, or have other shapes.", "The remaining notes are on the crystal's structure and ground state.", "The crystal's relaxation moved far from the starting structure.", "The ground state's moments on plutonium are the spins alone, without the orbital moments that spin–orbit coupling brings. The real moments on plutonium, and their order, may be quite different, or they may vanish.", "The magnetic order is undecided, since the lowest states are too close to rank with confidence.", "The gap depends on the order: in r²SCAN+rVV10 and on the same k-points, another state, with opposed spins and no net moment, has a gap that is 0.06 eV wider."], "on_the_method": {"known_error": "We have no test on magnets or on bands as narrow as its electrons' and holes', whose masses depend strongly on the functional, and whose real carriers often hop as small polarons."}}, "run_times": {"this_property": ["r²SCAN+rVV10 single point with band energies, 5 runs (12 atoms, 112 k-points, spin-polarised): from 99 s (bands at 1 k-point) to 5.1 min (bands at 320 k-points) on 16 vCPUs (Intel Xeon), summing to 15 min.", "BoltzTraP2, band interpolation and Boltzmann transport (12 atoms, 5 bands, 343 irreducible k-points): 2 s on 4 vCPUs (AMD EPYC).", "Together these used 4.1 vCPU-hours."]}}